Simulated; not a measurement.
{"formula": "Gd2AuAl6Si4", "space_group": "R-3m", "property": "electric field gradients and quadrupole couplings", "method": {"name": "r²SCAN", "program": "dft", "known_error": "These runs use the DFT code's usual PAW data, as the ground state did."}, "notes": ["The gradients are for atoms at rest. Vzz is the tensor's principal value of largest size. A coupling is the size of eQVzz/h, for the isotope's tabulated quadrupole moment Q (Stone, IAEA, INDC(NDS)-0833, 2021). A site's number counts its element's sites in the structure's order.", "Spin–orbit coupling is left out, which can move the gradients at and beside Gd and Au. In our tests it moved some heavy elements' by next to nothing, and Bi's in Bi₂Se₃ by over half.", "The gradient at Gd is less sure than the known error says: in our tests on three metals, Gd's was 0.4 to 1.6 times the measured one.", "The gradients are those of the magnetic state, whose order, uneven filling of the orbitals or slight distortion can give a site a gradient or an asymmetry that the structure's symmetry forbids. Where it makes a site's atoms differ, the largest is given. An NQR line leaves out the hyperfine field of that order, which would split it.", "The remaining notes are on the crystal's structure and ground state.", "r²SCAN can choose the wrong magnetic order in a metal."], "caution": "Some of these results are doubtful; see the notes after them.", "values": {"sites": {"Gd": {"Vzz_1e21_V_per_m2": 0.16, "asymmetry": 0.0, "isotope": "155Gd", "quadrupole_coupling_size_MHz": 4.87, "highest_NQR_line_MHz": 2.44}, "Au": {"Vzz_1e21_V_per_m2": 7.75, "asymmetry": 0.0, "Vzz_axis": "along c (towards a neighbouring Al)", "isotope": "197Au", "quadrupole_coupling_size_MHz": 103, "highest_NQR_line_MHz": 51.3}, "Al1": {"Vzz_1e21_V_per_m2": -1.1, "asymmetry": 0.0, "isotope": "27Al", "quadrupole_coupling_size_MHz": 3.88, "highest_NQR_line_MHz": 1.16}, "Al2": {"Vzz_1e21_V_per_m2": -0.28, "asymmetry": 0.0, "isotope": "27Al", "quadrupole_coupling_size_MHz": 0.984, "highest_NQR_line_MHz": 0.295}, "Al3": {"Vzz_1e21_V_per_m2": 1.21, "asymmetry": 0.0, "isotope": "27Al", "quadrupole_coupling_size_MHz": 4.28, "highest_NQR_line_MHz": 1.28}, "Si1": {"Vzz_1e21_V_per_m2": -0.77, "asymmetry": 0.0}, "Si2": {"Vzz_1e21_V_per_m2": -1.36, "asymmetry": 0.0}}}, "structure": {"cell": {"a": 4.185, "c": 50.895}, "sites": [["Gd", "6c", 0, 0, 0.4341], ["Au", "3a", 0, 0, 0], ["Al", "6c", 0, 0, 0.051], ["Al", "6c", 0, 0, 0.1851], ["Al", "6c", 0, 0, 0.3172], ["Si", "6c", 0, 0, 0.1354], ["Si", "6c", 0, 0, 0.2668]], "relaxed_in": "r²SCAN", "starting_structure": "a measured one from the Crystallography Open Database"}, "ground_state": {"method": "r²SCAN", "program": "dft", "energy_above_hull_meV_per_atom": 0, "magnetic_order": "ferromagnetic", "kind_of_order_is_decided_in_this_method": false}, "notes_on_the_results": {"notes": ["At Au, a coarser mesh of k-points changes the gradient by 9%.", "By Löwdin's projections in the DFT code, Au's d orbitals hold 9.47 electrons, and dxy + dx²−y² − (dxz + dyz)/2 − dz² is +0.01, with z along the axis of Vzz. These counts move charge from anions to cations, so they compare only between sites with like neighbours, and to about 0.03 electron. A positive imbalance makes Vzz more positive, but uneven p orbitals, which aren't counted, often outweigh it.", "The gradient at Au is less sure than the known error says. Those of linear gold(I) were 11 to 38% too small, and those of square-planar gold(III) up to 1.9 mm/s off, most of all where the measured one is near zero.", "At Gd, Al1, Al2, Al3, Si1 and Si2, a coarser mesh of k-points may change the gradient by up to a quarter, or by 0.04 × 10²¹ V/m² where it is small.", "The remaining notes are on the crystal's structure and ground state.", "The magnetic order is undecided, since the lowest states are too close to rank with confidence."]}, "run_times": {"this_property": ["r²SCAN single point with electric field gradients (13 atoms, 675 k-points, spin-polarised): 4.0 min on 4 vCPUs (Intel Xeon).", "r²SCAN single point with electric field gradients on a coarser k-mesh as a check (13 atoms, 361 k-points, spin-polarised): 1.9 min on 4 vCPUs (Intel Xeon).", "r²SCAN single point (13 atoms, 361 k-points, spin-polarised): 27 s on 16 vCPUs (AMD EPYC).", "Together these used 31 vCPU-minutes."]}}